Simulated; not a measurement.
{"formula": "Y2MgCo2", "space_group": "Cmmm", "property": "altermagnetism and spin splitting", "method": {"name": "r²SCAN", "program": "dft", "known_error": "Its classing of a given order agreed with a second analysis for all 137 antiferromagnets in our tests, so it is as sure as the calculated order and structure."}, "notes": ["The remaining notes are on the crystal's structure and ground state.", "r²SCAN puts the magnetic metals Cr, Fe and Co too low in energy beside many of their compounds, so one that has been made can seem unstable, most of all where that element is among its competing phases.", "r²SCAN can give a metal moments that are too large, or that the real one lacks, and can choose the wrong order."], "structure": {"cell": {"a": 3.845, "b": 14.273, "c": 3.96}, "sites": [["Y", "4i", 0, 0.1408, 0], ["Mg", "2c", 0.5, 0, 0.5], ["Co", "4j", 0, 0.2889, 0.5]], "relaxed_in": "r²SCAN", "starting_structure": "a guess, made by putting other elements into another crystal's structure, and relaxing or resizing it with learned potentials"}, "values": {"is_altermagnet": false, "largest_spin_moment_within_a_sphere_μB": 1.54}, "ground_state": {"method": "r²SCAN", "program": "dft", "energy_above_hull_meV_per_atom": 4, "magnetic_order": "antiferromagnetic"}, "notes_on_the_results": {"notes": ["In the calculated order, spins are parallel out to 3.84 Å, and opposed in all of the Co–Co pairs at 3.96 Å and in all at 4.54 Å. The real crystal's pattern can be another.", "It isn't an altermagnet, since a translation takes one spin's atoms to the other's, which makes the two spins' bands the same at every k-point. None of the orders that were searched is one."]}}